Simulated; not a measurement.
{"formula": "Ag6CdTe4", "space_group": "I-42m", "property": "plasma frequency and Fermi velocity", "method": {"name": "r²SCAN+rVV10", "program": "The DFT code and BoltzTraP2 26.3.1", "known_error": "In our tests on 28 metals, its plasma frequencies missed the measured ones by 13% in the median and were mostly too high, most of all in the magnets Fe and FeSn, at 1.7 and 2.6 times the measured."}, "notes": ["The remaining notes are on the crystal's structure and ground state.", "r²SCAN+rVV10 puts Cu's and Ag's filled d levels too high, so such a compound's gap is typically 0.6 to 1.1 eV too narrow, and can close."], "caution": "Some of these results are doubtful; see the notes after them.", "values": {"plasma_frequency_eV": null, "rms_fermi_velocity_1e5_m_per_s": null, "resistivity_times_mean_free_path_1e-16_ohm_m2": null}, "structure": {"cell": {"a": 6.979, "c": 10.932}, "sites": [["Ag", "4c", 0, 0.5, 0], ["Ag", "8i", 0.1463, 0.1463, 0.3953], ["Cd", "2a", 0, 0, 0], ["Te", "8i", 0.241, 0.241, 0.1486]], "relaxed_in": "r²SCAN+rVV10", "starting_structure": "a calculated one from the Alexandria database"}, "ground_state": {"method": "r²SCAN+rVV10", "program": "dft", "energy_above_hull_meV_per_atom": 44, "magnetic_order": "none"}, "notes_on_the_results": {"notes": ["BoltzTraP2 interpolated the bands from 10206 irreducible k-points. The sums over the Fermi surface are at 300 K, without spin–orbit coupling. The plasma frequency is Drude's, unscreened. All electrons are taken to have one mean free path λ, which isn't calculated. Correlations that make electrons heavier are left out. The figures below failed a check, so they are only a guide, and aren't given as values.", "The plasma frequency is 0.36 eV in the ab plane and 0.14 along c, with a root mean square of 0.31. The root-mean-square velocity is 4.15 × 10⁵ m/s. On their own k-mesh, these sums have 0.005 states per eV and atom at the Fermi level.", "The resistivity times λ is 2200 × 10⁻¹⁶ Ω m² in the ab plane and 6500 along c, with a harmonic mean of 2800. A product of over 999 isn't given as a value, since it is only rough, and the k-mesh's noise can make it far too low.", "With under 0.02 states per eV and atom at the Fermi level the sums are unsure, since the k-meshes may miss or misjudge such small pockets of carriers.", "A plasma frequency under 0.2 eV may be mostly the k-mesh's noise."]}, "run_times": {"this_property": ["r²SCAN+rVV10 single point with band energies, 24 runs (11 atoms, 200 k-points): from 8 s (bands at 40 k-points) to 4.5 min (bands at 1,134 k-points) on 16 vCPUs, summing to 39 min.", "BoltzTraP2, band interpolation and Boltzmann transport, 5 runs (11 atoms, 3 bands): from 2 s (40 irreducible k-points) to 12 s (1,330 irreducible k-points) on 4 vCPUs (Intel Xeon), summing to 23 s.", "BoltzTraP2, band interpolation and Boltzmann transport, 2 runs (11 atoms, 3 bands): 60 s (3,610 irreducible k-points) and 10 min (10,206 irreducible k-points) on 32 vCPUs.", "Together these used 16 vCPU-hours."]}}